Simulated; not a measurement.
{"formula": "Zn4SeS3", "space_group": "R3m", "property": "surface energy and band edges", "of": {"face": "(1 0 -1 10)", "terminations": ["SeS, with Zn at 0.24 Å beneath it as cut", "Zn, with Zn at 0.09 Å and S at 0.34 Å beneath it as cut"]}, "method": {"name": "r²SCAN on a slab", "program": "dft"}, "notes": ["The cut breaks 7.7 Zn–S (2.33 to 2.35 Å) and 1.5 Zn–Se (2.41 Å) bonds per nm², for the two new faces together.", "The slab's two sides differ, so its energy and stress are their means, and any pair of numbers is in the order of the terminations.", "The slab is bare and stoichiometric. A learned potential (PET-OMat) chose its cut.", "The remaining notes are on the crystal's structure and ground state.", "The gap in r²SCAN is typically 20 to 30% too narrow, by our tests."], "caution": "Some of these results are doubtful; see the notes after them.", "structure": {"cell": {"a": 3.859, "c": 37.837}, "sites": [["Zn", "3a", 0, 0, 0], ["Zn", "3a", 0, 0, 0.2445], ["Zn", "3a", 0, 0, 0.4963], ["Zn", "3a", 0, 0, 0.748], ["Se", "3a", 0, 0, 0.3092], ["S", "3a", 0, 0, 0.0615], ["S", "3a", 0, 0, 0.558], ["S", "3a", 0, 0, 0.8097]], "relaxed_in": "r²SCAN", "starting_structure": "a calculated one from the Alexandria database", "slab": {"atoms": 56, "thickness_A": 17.5, "surface_cell": {"a": 3.86, "b": 16.83, "gamma": 90.0}}}, "values": {"mean_surface_energy_J_per_m2": null, "ionisation_energy_eV": null, "electron_affinity_eV": null}, "ground_state": {"method": "r²SCAN", "program": "dft", "energy_above_hull_meV_per_atom": 10, "magnetic_order": "none"}, "notes_on_the_results": {"notes": ["As cut, the slab seems to have an electric field inside, from a polar cut or from charge that passes between its sides, and it wasn't relaxed. Another termination of this face needn't have one. Such a field tilts a slab's levels, and makes its energy depend on its thickness. So its figures are unreliable, and none is given as a value."], "on_the_method": {"known_error": "None applies, since it gives no value."}}, "run_times": {"this_property": ["The learned potential PET-OMat, first guess at the structure, which DFT may not use (8 atoms): 9 s on 4 vCPUs (AMD EPYC).", "The learned potential PET-OMat, screening and relaxations of candidate slabs, 4 runs (at most 128 atoms): from 35 s (1 face) to 2.8 min (13 faces) on 16 vCPUs, summing to 6.0 min.", "r²SCAN relaxation in a fixed cell, 2 runs (48 atoms, cell with vacuum, 4 steps): 4 s (6 k-points) and 4 s (5 k-points) on one H100 GPU.", "r²SCAN relaxation in a fixed cell, 2 runs (72 atoms, cell with vacuum): 65 s (5 k-points, 4 steps) and 74 s (6 k-points, 5 steps) on 16 vCPUs (AMD EPYC).", "r²SCAN single point, 7 runs: from 12 s (8 atoms, 78 k-points) to 81 s (48 atoms, 6 k-points, cell with vacuum) on 4 vCPUs, summing to 3.5 min.", "r²SCAN single point, 14 runs: from 25 s (48 atoms, 6 k-points, cell with vacuum) to 6.5 min (72 atoms, 45 k-points, cell with vacuum) on 16 vCPUs, summing to 27 min.", "r²SCAN single point with band energies, 2 runs (72 atoms, 6 k-points, cell with vacuum): 2.1 min (bands at 17 k-points) and 2.4 min (bands at 15 k-points) on 16 vCPUs (AMD EPYC).", "r²SCAN single point with band energies, 2 runs (8 atoms, bands at 1 k-point): 7 s (49 k-points) and 8 s (100 k-points) on 4 vCPUs (AMD EPYC).", "HSE06 single point (8 atoms, 100 k-points): 9 s on 16 vCPUs (AMD EPYC).", "HSE06 single point, 2 runs (48 atoms, cell with vacuum): 4.2 min (2 k-points) and 19 min (4 k-points) on 16 vCPUs (AMD EPYC).", "Together these used 17 vCPU-hours and 9 s of an H100.", "These runs were for 6 cuts of its faces together."]}}